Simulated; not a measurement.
{"formula": "CsMo(SO4)2", "space_group": "P-3", "property": "band gap and magnetic moments under pressure", "method": {"name": "r²SCAN+U (U = 2.7 eV on Mo), from cells of slightly less and more volume with the shape and atoms relaxed, at 0 K", "program": "dft", "known_error": "In our tests of r²SCAN on nine mostly stiff crystals without moments, the gap's dE/d ln V was on average 1.0 eV from the measured one and its dE/dP 7 meV per GPa, though a soft crystal's error per GPa can be many times that, and those tests say nothing of a magnet's slopes."}, "notes": ["The remaining notes are on the crystal's structure and ground state.", "The gap in r²SCAN+U may be too narrow, but a U on Mo or W can also open a gap in a crystal that is really a metal.", "r²SCAN+U can choose the wrong magnetic order, or give one to a crystal that really has none."], "caution": "Some of these results are doubtful; see the notes after them.", "values": {"gap_slope_with_pressure_meV_per_GPa": 13.9, "gap_slope_with_log_volume_eV": -0.37, "least_direct_gap_slope_with_log_volume_eV": -1.4, "log_moment_slope_with_log_volume": 0.0, "hydrostatic_bulk_modulus_GPa": 26.5}, "structure": {"cell": {"a": 4.967, "c": 8.938}, "sites": [["Cs", "1a", 0, 0, 0], ["Mo", "1b", 0, 0, 0.5], ["S", "2d", "1/3", "2/3", 0.3014], ["O", "2d", "1/3", "2/3", 0.139], ["O", "6g", 0.0683, 0.3701, 0.3576]], "relaxed_in": "r²SCAN+U (U = 2.7 eV on Mo)", "starting_structure": "a calculated one from the Alexandria database"}, "ground_state": {"method": "r²SCAN+U", "program": "dft", "energy_above_hull_meV_per_atom": 0, "band_gap_eV": 4.32, "magnetic_order": "ferromagnetic", "kind_of_order_is_decided_in_this_method": false}, "notes_on_the_results": {"notes": ["With 2% less and more volume (steps of 0.02 in ln V), and the shape and atoms relaxed, in the same magnetic order, the pressure changes by +0.56 and −0.50 GPa, which is a bulk modulus of 26.5 GPa. Each 1% of volume changes a by 0.23% and c by 0.53%.", "The r²SCAN+U gap changes by +7 meV when squeezed and by −8 meV when stretched, so dE/d ln V is −0.37 eV and dE/dP is 13.9 meV per GPa.", "The least direct gap changes by +26 meV when squeezed and by −30 meV when stretched, so its dE/d ln V is −1.40 eV and its dE/dP is 52.9 meV per GPa.", "The integral of the spin density's size, which is 0.26 μB per atom, changes by 0.00% when squeezed and by −0.01% when stretched, so d ln m/d ln V is 0.00. The net moment doesn't change.", "A slope of under 1 eV in the volume is within the method's error, so even its sign is unsure.", "The remaining notes are on the crystal's structure and ground state.", "The magnetic order is undecided, since the lowest states are too close to rank with confidence."]}, "run_times": {"this_property": ["r²SCAN+U relaxation in a fixed cell, 5 runs (12 atoms, 243 k-points, spin-polarised): from 9 s (1 step) to 23 s (5 steps) on 16 vCPUs (Intel Xeon), summing to 84 s.", "r²SCAN+U single point with band energies, 3 runs (12 atoms, 243 k-points, spin-polarised): from 8 s (bands at 40 k-points) to 21 s (bands at 41 k-points) on 16 vCPUs (Intel Xeon), summing to 47 s.", "Together these used 35 vCPU-minutes."]}}